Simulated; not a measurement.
{"formula": "La6Ir2AuTe3", "space_group": "C2/m", "property": "Mössbauer parameters", "of": {"nucleus": "193Ir"}, "method": {"name": "r²SCAN+rVV10", "program": "dft", "known_error": "These runs use's own PAW data, which differ from the ground state's."}, "notes": ["Spin–orbit coupling is left out, which can move the gradients at and beside Ir, Au and Te. In our tests it moved some heavy elements' by next to nothing, and Bi's in Bi₂Se₃ by over half."], "values": {"sites": {"Ir": {"isomer_shift_mm_per_s": 3.72, "quadrupole_splitting_mm_per_s": -1.07, "Vzz_1e21_V_per_m2": -6.7, "asymmetry": 0.45, "Vzz_axis": "at 60° to its shortest bond (to La)"}}}, "structure": {"cell": {"a": 7.458, "b": 12.919, "c": 8.063, "beta": 108.01}, "sites": [["La", "4i", 0.2837, 0, 0.7898], ["La", "8j", 0.2481, 0.1772, 0.2152], ["Ir", "4g", 0, 0.3325, 0], ["Au", "2a", 0, 0, 0], ["Te", "2d", 0, 0.5, 0.5], ["Te", "4h", 0, 0.1602, 0.5]], "relaxed_in": "r²SCAN+rVV10", "starting_structure": "a calculated one from the Alexandria database"}, "ground_state": {"method": "r²SCAN+rVV10", "program": "dft", "energy_above_hull_meV_per_atom": 38, "magnetic_order": "none"}, "notes_on_the_results": {"notes": ["The parameters are for atoms at rest. Velocities are for the γ ray of 73 keV. The splitting has the sign of eQVzz, for the ground level's tabulated quadrupole moment Q of +751 mb (Stone, IAEA, INDC(NDS)-0833, 2021).", "At Ir, a coarser mesh of k-points changes the quadrupole splitting by 0.10 mm/s.", "By Löwdin's projections in the DFT code, Ir's d orbitals hold 8.16 electrons, and dxy + dx²−y² − (dxz + dyz)/2 − dz² is −0.01, with z along the axis of Vzz. These counts move charge from anions to cations, so they compare only between sites with like neighbours, and to about 0.03 electron. A positive imbalance makes Vzz more positive, but uneven p orbitals, which aren't counted, often outweigh it.", "The isomer shift is against Ir metal, from the density at the nucleus by a straight line that is fitted to the measured shifts of 7 sites. So few sites make the known error itself unsure, and five of them are complex ions, which we calculated in salts of our own choice."]}, "run_times": {"this_property": ["r²SCAN+rVV10 single point with electric field gradients (12 atoms, 567 k-points): 78 s on 16 vCPUs (Intel Xeon).", "r²SCAN+rVV10 single point with electric field gradients on a coarser k-mesh as a check (12 atoms, 240 k-points): 69 s on 4 vCPUs (Intel Xeon).", "r²SCAN+rVV10 single point (12 atoms, 240 k-points): 31 s on 16 vCPUs (AMD EPYC).", "Together these used 34 vCPU-minutes."]}}